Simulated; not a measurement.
{"step": "Co(CH3CH(CH3)NC(CH3)NC(CH3)CH3)* → Co* + CH3CH(CH3)NC(CH3)NC(CH3)CH3*", "face": "CoSi(100)", "about": "Part of a network of reactions for the thermal atomic layer deposition of CoSi on itself. The slab was cut from the crystal at rev-vdW-DF2's lattice (a = 4.419 Å), and is 7.5 Å thick, with its lowest 50% of atoms held and Co and Si outermost. In rev-vdW-DF2 it had the lowest surface energy, by only 1 to 3%, of 29 endings of 6 low-index faces that aren't polar, each in its smallest cell, at chemical potentials midway between those of the film's equilibria with its two neighbouring solids. In rev-vdW-DF2's tests of this slab with Cl, CO and an adatom, a finer k-mesh than the energies' moved an energy of adsorption by up to 0.008 eV (0.5%), a wider cell (where the site was the same) by 0.005 eV (0.3%), and more held layers by 0.01 eV (0.7%), where the percentages are of those energies' mean size. The clean slab has no moment in rev-vdW-DF2, but r²SCAN+rVV10 has a magnetic state that is 20 meV an atom lower, which isn't used.", "method": "Plane-wave PAW DFT in our DFT code. rev-vdW-DF2 made the structures and vibrations, from starts that learned potentials proposed, and r²SCAN+rVV10, optB88-vdW and RPBE are single points on those structures. optB88-vdW is close kin to rev-vdW-DF2, so their agreement shows little, and RPBE has no dispersion, so it binds large fragments too weakly. A star marks what is adsorbed. Each fragment is alone in its cell on a clean face, where a film that grows is crowded and rough. Energies are electronic, with no zero-point energy unless they say so. The slab is Co64Si64, with its lowest 64 atoms held, in a cell of 1.56 nm² by 25 Å, with a dipole correction. Its k-mesh is 2×2 shifted for structures and 2×2 shifted for energies, which are extrapolated from a Gaussian smearing of 0.2 eV. Each energy had a search for lower electronic states. rev-vdW-DF2's also tested for a magnet, and the other methods have spin only where it found one. Wavenumbers are with the slab held still, so by the reduced mass the stretch of a bond to one of its atoms is too low, by up to about half where that atom is much the lighter. Reactants and products are each at their lowest found, and apart, from runs that aren't among those timed here. Atoms count as bonded within 1.22 times the sum of their covalent radii plus 0.1 Å, and hollows of different stacking aren't told apart.", "search": "The learned potential PET-MAD began 32 scans, and refined the lowest, which it also tried at 24 other places. Another learned potential climbed from 32 copies of the lowest tops. DFT tried 3 of the lowest paths, and a lower one may exist. Moves between sites and conformers are taken to be faster than the step. One calculator jumped between all these structures, which is the likely cause of any warning on its trajectory's energy.", "known_errors": ["Against 15 barriers of small molecules on Ru, Rh, Ir and NiAl, derived from measurements (three are those of functionals that match molecular beams, one of them RPBE), the mean absolute error was 0.41 eV (46% of the mean size) in rev-vdW-DF2, 0.50 (55%) in r²SCAN+rVV10, 0.35 (39%) in optB88-vdW and 0.16 (18%) in RPBE. On average rev-vdW-DF2 put the 7 from the gas 0.56 eV (77%) too low, the 5 splittings on the surface 0.29 eV (31%) too low and the 3 recombinations 0.28 eV (22%) too high. In rev-vdW-DF2, 29 differences between them of over 0.2 eV (0.87 on average) were 58% off, and 86% had the right sign. So rev-vdW-DF2 missed our pass mark (0.2 eV and 25%, with differences under 50% off and 85% right in sign). RPBE met it. Trends between faces are barely tested. No measured case had a halogen, a precursor or a large ligand, or was on Mo or a silicide.", "In all 26 whole reactions that were checked against tabulated enthalpies (of metal halides, carbonyls and RuO₄), all four methods put the way from the gaseous precursor to the film too far uphill, by a mean 1.6 to 1.9 eV a molecule (47% to 57% of the mean size). Their spread doesn't show this error, and how it's shared among the steps is unknown.", "A random 162 steps were searched again on PET-MAD alone, about three times as hard and from another seed. In rev-vdW-DF2 its top was over 0.1 eV lower (about 14% of a typical barrier) in 24, and that much higher in 11. Only 10 of the lower ones were converged saddles that lead to the products, and those were at most 0.5 eV lower.", "As a test of the program alone, VASP made r²SCAN+rVV10 single points on the same structures for 1099 steps of smaller fragments without spin. Its barriers differed from our DFT code's by a mean 0.004 eV (0.6% of their mean size), and by at most 0.03."], "outcome": "On the lowest proposed path DFT couldn't converge this step's saddle, so the barrier is only an estimate, which may be too high or too low. The top is no stationary point: DFT relaxed it with its reacting coordinates held where PET-MAD's path was highest, and with springs on any other bond within the adsorbate that was about to part. ", "reaction_energy_eV": {"rev-vdW-DF2": 0.48, "r²SCAN+rVV10": 0.68, "optB88-vdW": 0.48, "RPBE": 0.6, "range": "0.20 eV, 36% of their mean size (0.20 eV without RPBE)", "signs": "agree"}, "in_rev-vdW-DF2": {"apart": {"Co(CH3CH(CH3)NC(CH3)NC(CH3)CH3)*": "Co to 3 Co and 2 Si; C to 1 Si; N to 1 Co", "Co*": "Co to 3 Co and 2 Si", "CH3CH(CH3)NC(CH3)NC(CH3)CH3*": "C to 1 Si; N to 1 Co; N to 1 Si; H to 1 Co"}, "at_the_top": {"bonds_to_the_slab_Å": {"Co1–Si(s)": [2.16, 2.24], "Co1–Co(s)": [2.54, 2.55, 2.62], "C6–Si(s)": [1.96], "N11–Co(s)": [1.98]}, "own_bonds_Å": {"C2–C6": 1.54, "C6–C7": 1.52, "Co1–N11": 1.92, "C6–N11": 1.52, "N11–C12": 1.43, "C12–C13": 1.51, "C12–N17": 1.29, "N17–C18": 1.46, "C18–C20": 1.53, "C18–C24": 1.53}, "bader_charge_e": -1.06, "bader_charges_e": {"Co1": -0.05, "C2": -0.01, "C6": -0.25, "C7": 0.01, "N11": -1.01, "C12": 0.93, "C13": 0.01, "N17": -1.1, "C18": 0.37, "C20": 0.02, "C24": 0.02}, "work_function_eV": {"clean": 4.79, "with_it": 4.01}, "d_band_centre_of_the_bonded_atoms_when_clean_eV": -1.15, "moment_of_the_cell_μB": 0.78, "largest_move_of_a_slab_atom_Å": 0.23, "wavenumbers_cm-1": "19 55 68 79 88 104 112 124 156 180 196 204 226 231 236 247 263 270 277 317 325 375 414 438 480 511 529 594 663 769 791 859 897 900 912 925 953 968 998 1013 1087 1095 1112 1126 1137 1144 1187 1286 1319 1331 1334 1346 1355 1357 1405 1416 1418 1422 1426 1431 1438 1440 1444 1449 1558 2843 2861 2880 2914 2930 2931 2952 2975 2978 2988 2991 2995 3008 3009 3015 3097"}}, "notes": ["Whatever has over nine atoms other than H is in a wider cell than the rest. Each energy is taken against its own cell's clean slab.", "Another path has a saddle in rev-vdW-DF2, at +0.75 eV from this top."], "doubts": ["Some of these results are doubtful; see the notes after them."], "notes_on_the_results": {"doubts": ["Co(CH3CH(CH3)NC(CH3)NC(CH3)CH3)* has a moment, but r²SCAN+rVV10 would make the whole slab a magnet. So that method ran without spin, and its energy includes rev-vdW-DF2's change with spin, of -0.00 eV.", "Co* has a moment, but r²SCAN+rVV10 would make the whole slab a magnet. So that method ran without spin, and its energy includes rev-vdW-DF2's change with spin, of -0.08 eV.", "The top has a moment, but r²SCAN+rVV10 would make the whole slab a magnet. So that method ran without spin, and its energy includes rev-vdW-DF2's change with spin, of -0.01 eV."]}, "run_times": ["a search for a fragment's poses with the learned potential PET-MAD (155 atoms): 2,173 s on 16 vCPUs (Intel Xeon).", "a search for a step's saddles with the learned potential PET-MAD (155 atoms): 8,615 s on 16 vCPUs (Intel Xeon).", "rev-vdW-DF2 search for a saddle and its ends in our DFT code, with the learned potential PET-MAD choosing the steps, 2 runs (155 atoms): 4,953 to 28,966 s each on 16 vCPUs (Intel Xeon).", "rev-vdW-DF2 relaxation of a slab in our DFT code (128 atoms): 64 s on 16 vCPUs (AMD EPYC).", "rev-vdW-DF2 single point on a slab in our DFT code, with a search for lower electronic states, 4 runs (128 to 155 atoms): 55 to 1,913 s each on 16 vCPUs (AMD EPYC, Intel Xeon).", "r²SCAN+rVV10 single point on a slab in our DFT code, with a search for lower electronic states, 2 runs (128 to 155 atoms): 196 to 656 s each on 16 vCPUs (AMD EPYC, Intel Xeon).", "optB88-vdW single point on a slab in our DFT code, with a search for lower electronic states, 2 runs (128 to 155 atoms): 63 to 1,270 s each on 16 vCPUs (AMD EPYC, Intel Xeon).", "RPBE single point on a slab in our DFT code, with a search for lower electronic states, 2 runs (128 to 155 atoms): 44 to 1,130 s each on 16 vCPUs (AMD EPYC, Intel Xeon).", "searches for saddles and their ends with a learned potential, and not DFT (155 atoms): 36 s on one shared H100.", "rev-vdW-DF2 force constants of an adsorbate by finite differences in our DFT code, 5 runs (155 atoms): 1,856 to 4,607 s each on 16 vCPUs (AMD EPYC, Intel Xeon)."]}